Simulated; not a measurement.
{"formula": "Sc2RuGe2", "space_group": "C2/m", "property": "Bader charges", "method": {"name": "r²SCAN, with Bader's analysis of the density", "program": "our DFT code", "known_error": "In our tests on over 100 crystals, our DFT code's and VASP's mean charges of an element differed by 0.01 e in the median, and by about 0.3 e at most, in perchlorates, where our DFT code's match a calculation with all the electrons."}, "notes": ["Sites are numbered by element in the order of the structure's list, and are given only where an element's atoms differ by 0.05 e or more.", "A Bader charge is not an oxidation state: in a salt it's usually smaller, and in an alloy it also counts how the atoms share the space.", "Our own script averages the atoms' charges, and gives any maximum of the density on a bond between two like atoms of a non-metal or metalloid to those atoms.", "Electrons between the atoms, as in an electride, count as an atom's unless the density has a maximum there."], "structure": {"cell": {"a": 10.231, "b": 4.137, "c": 9.623, "beta": 117.69}, "sites": [["Sc", "4i", 0.0002, 0, 0.3277], ["Sc", "4i", 0.18, 0, 0.1109], ["Ru", "4i", 0.2719, 0, 0.6321], ["Ge", "4i", 0.3595, 0, 0.4317], ["Ge", "4i", 0.4792, 0, 0.122]], "relaxed_in": "r²SCAN", "starting_structure": "a calculated one, made by putting other elements into a structure from the Materials Project or the Crystallography Open Database and relaxing it with the learned potential PET-OMat"}, "values": {"mean_charges_e": {"Sc": 1.55, "Ru": -1.12, "Ge": -0.99}, "charges_of_unlike_sites_e": {"Ge1": -0.53, "Ge2": -1.46}, "mean_basin_volumes_Å3": {"Sc": 11.9, "Ru": 21.7, "Ge": 22.4}}, "ground_state": {"method": "r²SCAN", "program": "our DFT code", "energy_above_hull_meV_per_atom": 40, "magnetic_order": "none"}, "notes_on_the_results": {"notes": ["The remaining notes are on the crystal's structure and ground state.", "Another structure of this formula, one from Alexandria in space group P4/mbm, lies 20 meV per atom below the crystal."]}, "run_times": {"this_property": ["Our DFT code, r²SCAN single point with Bader charges (10 atoms, 540 k-points): 11 s on 16 vCPUs (AMD EPYC)."]}}